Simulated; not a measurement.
{"formula": "Tl3AsSe3", "space_group": "R3m", "property": "piezoelectric response", "method": {"name": "r²SCAN+rVV10, from the Berry phases and stresses of strained cells, the Born charges and the vibrations at Γ, at 0 K, with the response to a field in r²SCAN", "program": "dft", "known_error": "In our tests of r²SCAN on three crystals like wurtzite, d₃₃ was 2 to 20% from the measured one, and a soft crystal's coefficients, or those whose electrons' and atoms' parts largely cancel, can be much further off."}, "notes": ["The coefficients are the independent ones of one domain, in Voigt's notation, with x along a and y in the plane of a and b. e is for a held strain, and d for a free crystal. Both change sign in the inverted crystal.", "The values leave out spin–orbit coupling.", "The remaining notes are on the crystal's structure and ground state.", "Without spin–orbit coupling, a narrow gap in r²SCAN+rVV10 of a compound of Sb, Te, Hg or Tl can be too wide as well as too narrow."], "caution": "Some of these results are doubtful; see the notes after them.", "structure": {"cell": {"a": 9.901, "c": 7.114}, "sites": [["Tl", "9b", 0.1287, 0.8713, 0], ["As", "3a", 0, 0, 0.5905], ["Se", "9b", 0.1257, 0.8743, 0.4427]], "relaxed_in": "r²SCAN+rVV10", "starting_structure": "a calculated one from the Materials Project"}, "values": {"largest_longitudinal_e_C_per_m2": 0.82, "largest_longitudinal_d_pC_per_N": 43.3, "largest_shear_d_pC_per_N": 43.3, "size_of_hydrostatic_d_pC_per_N": 10.2, "largest_longitudinal_g_mV_m_per_N": 196, "largest_thickness_coupling_k2_percent": 9.4, "largest_shear_thickness_coupling_k2_percent": 5.1, "largest_clamped_film_e31f_C_per_m2": 0.46, "largest_harvesting_figure_GPa": 1.0, "e_C_per_m2": {"e15": 0.25, "e22": -0.07, "e31": 0.05, "e33": 0.82}, "d_pC_per_N": {"d15": 29.0, "d22": -1.4, "d31": -16.5, "d33": 43.3}, "elastic_constants_GPa": {"C11": 34.0, "C12": 18.5, "C13": 21.1, "C33": 35.1, "C44": 8.3, "C14": 1.6}}, "measured": ["Measured: C11 33.9 GPa (acoustic velocity).", "Measured: C33 37.2 GPa (acoustic velocity).", "Measured: C44 8.15 GPa (acoustic velocity)."], "ground_state": {"method": "r²SCAN+rVV10", "program": "dft", "energy_above_hull_meV_per_atom": 0, "magnetic_order": "none"}, "notes_on_the_results": {"notes": ["The longitudinal e is largest in size along c, at +0.82 C/m². Of that, −0.40 comes from the electrons with the atoms held, and +1.22 from the atoms' shifts, to which the vibration at 74 cm⁻¹ (48% Tl, 35% Se and 17% As, by kinetic energy) gives +0.95.", "A plate's most nearly longitudinal thickness vibration has a coupling k² of up to 9.4%, with the plate's normal along c. Along it, the static permittivity with the cell held is 21.1, and the stiffness against stretching is 35 GPa. A shear thickness vibration's k² is up to 5.1%, with the normal along (x, y, z) = (0.00, 0.74, 0.67). Its motion is along (x, y, z) = (0.00, 0.71, −0.70), with an e of 0.28 C/m² in size and a stiffness at zero field of 6.9 GPa. The static permittivity along that normal is 23.4.", "In a film that its substrate holds in the plane, the transverse coefficient e₃₁,f, which is the charge on its faces for a stretch in the plane, is up to 0.46 C/m² in size, with the film's normal along (x, y, z) = (0.00, −0.18, 0.98). With that normal, e₃₁,f is −0.46 C/m² for a stretch along (x, y, z) = (1.00, 0.00, 0.00), against −0.42 for one across that. Of the −0.46, +0.35 comes from the electrons with the atoms held, and −0.81 from the atoms' shifts, to which the vibration at 45 cm⁻¹ (85% Tl and 11% Se, by kinetic energy) gives −0.58. The harvesting figure e₃₁,f²/ε is up to 1.0 GPa, with the normal along (x, y, z) = (0.00, −0.16, 0.99), where the film's relative permittivity is 23.4.", "In size, the largest longitudinal d is 43.3 pC/N, along c. The largest voltage coefficient g of a plate with electrodes on its faces, which is d over the free crystal's permittivity, both along its normal, is 196 mV m/N, along c. The largest shear coefficient of any cut is 43.3 pC/N in size, with the field along (x, y, z) = (0.00, 0.71, 0.71), and the shear in a plane that contains the field. The hydrostatic coefficient, which is the polarisation that an equal pressure on all sides gives, is 10.2 pC/N in size. For a field along the polar axis, in whichever sense gives the larger result, the least of the three principal strain coefficients is −16.5 pC/N.", "The lowest vibration at Γ, at 17 cm⁻¹, is too near zero to tell whether the crystal would distort."]}, "run_times": {"this_property": ["r²SCAN+rVV10 finite-difference Γ-point phonons with their ground state (7 atoms, 6×6×6 k-mesh): 55 s on 16 vCPUs (AMD EPYC).", "r²SCAN DFPT permittivity and Born charges with their ground state (7 atoms, 6×6×6 k-mesh, further k-points of its own for the field's response): 30 s on 16 vCPUs (AMD EPYC).", "r²SCAN+rVV10 single point with Berry-phase polarisation (7 atoms, 8×8×8 k-mesh): 28 s on 4 vCPUs (AMD EPYC).", "r²SCAN+rVV10 single point with Berry-phase polarisation, 4 runs (7 atoms, 8×8×8 k-mesh): 9 to 19 s each on 16 vCPUs (AMD EPYC), summing to 62 s.", "Together these used 41 vCPU-minutes."]}}